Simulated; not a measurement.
{"material": "amorphous Zn₄₂Ge₃₀W₂₀In₈ oxide", "nominal_atomic_percent": {"Ge": 10.95, "In": 2.92, "O": 63.5, "W": 7.3, "Zn": 15.33}, "how_its_cells_were_made": "The learned potential PET-MAD-S 1.6 cooled 6 melts of about 100 atoms (starting temperature 2900 to 3500 K) at 65 to 78 K/ps, with its pressure corrected to DFT's, to 45% of their starting temperature, and then to 300 K in a few ps. VASP, in r²SCAN+rVV10 without spin, then relaxed each glass's atoms and volume at 0 K. Springs kept the hot anions from pairing. So fast a quench leaves more disorder than a real glass has, and the composition may really crystallise or unmix.", "cell": "Number 5 of 6. One cell's values scatter about the glass's.", "atoms_in_the_cell": {"Ge": 11, "In": 2, "O": 65, "W": 8, "Zn": 16}, "structure": {"method": "A learned potential's quench, last relaxed in r²SCAN+rVV10 by our DFT code.", "cubic_cell_side_angstrom": 11.073, "positions_angstrom": {"Ge": [[1.02, 7.75, 2.91], [1.79, 0.2, 9.93], [1.77, 8.67, 7.9], [8.94, 8.36, 3.58], [5.54, 4.05, 10.07], [1.13, 5.82, 7.33], [7.56, 9.4, 0.99], [5.13, 9.46, 3.06], [9.94, 7.99, 8.38], [8.14, 10.91, 7.72], [10.7, 4.19, 10.98]], "In": [[2.1, 3.21, 9.41], [8.0, 4.04, 1.63]], "O": [[6.25, 3.74, 3.09], [9.07, 10.14, 3.55], [7.74, 7.81, 4.62], [3.7, 5.81, 2.37], [5.83, 5.39, 8.93], [6.94, 5.41, 6.15], [7.15, 10.11, 6.57], [6.51, 10.17, 2.22], [5.57, 9.55, 9.09], [1.44, 1.0, 2.71], [8.11, 1.89, 2.18], [1.35, 7.49, 1.18], [10.66, 6.16, 8.11], [10.49, 7.5, 3.8], [2.32, 1.85, 5.73], [4.3, 2.84, 9.62], [6.98, 3.35, 10.87], [4.7, 4.06, 6.99], [0.59, 9.53, 2.53], [5.73, 0.8, 10.88], [10.95, 3.48, 9.36], [2.05, 4.37, 7.73], [1.56, 1.1, 8.44], [1.34, 4.66, 10.99], [9.29, 5.19, 0.1], [10.06, 1.51, 4.26], [8.43, 7.37, 7.76], [4.64, 0.61, 7.46], [3.92, 2.42, 2.03], [3.67, 10.34, 2.55], [7.39, 1.07, 4.82], [7.01, 0.74, 8.76], [0.39, 3.66, 4.07], [1.71, 9.43, 9.49], [4.67, 7.37, 10.99], [9.69, 5.21, 5.59], [3.59, 4.03, 4.43], [0.46, 10.85, 0.02], [4.91, 1.51, 4.52], [5.07, 9.58, 4.79], [1.2, 5.88, 5.58], [5.69, 7.47, 7.55], [2.28, 7.01, 8.01], [9.36, 1.5, 9.67], [8.67, 8.23, 1.82], [5.3, 7.82, 2.54], [4.24, 6.49, 5.65], [9.15, 9.8, 8.62], [2.95, 9.5, 6.95], [4.65, 4.78, 0.34], [7.29, 8.23, 10.79], [1.61, 10.6, 5.0], [9.15, 1.1, 7.06], [1.19, 5.92, 3.1], [6.85, 5.88, 1.33], [2.04, 1.78, 10.96], [9.39, 5.04, 2.9], [8.43, 10.8, 0.46], [10.2, 8.0, 10.14], [2.42, 8.3, 3.88], [3.56, 11.06, 10.05], [8.44, 3.8, 8.07], [0.11, 8.71, 7.32], [10.31, 2.96, 1.06], [10.86, 2.94, 6.86]], "W": [[1.94, 10.49, 3.31], [8.59, 0.85, 3.59], [9.7, 2.57, 8.15], [5.12, 6.38, 1.31], [5.41, 5.7, 6.92], [5.21, 0.15, 9.16], [10.68, 5.21, 4.14], [4.71, 2.94, 3.52]], "Zn": [[8.76, 5.53, 7.22], [2.88, 5.86, 4.32], [5.94, 7.63, 9.47], [3.7, 8.38, 5.55], [7.61, 1.45, 10.83], [7.2, 8.19, 6.41], [5.72, 0.17, 5.74], [9.81, 10.71, 10.19], [4.06, 1.72, 0.3], [8.81, 7.01, 0.13], [3.06, 3.4, 6.32], [0.7, 8.74, 11.03], [2.11, 5.65, 1.28], [0.52, 1.61, 1.15], [2.63, 0.39, 6.85], [0.54, 2.1, 5.25]]}}, "density": {"method": "The volume that VASP's r²SCAN+rVV10 gave after the learned potential's quench.", "known_error": "It was 4% from the measured density (root mean square) in 45 oxide glasses and dense films.", "g_per_cm3": 5.61}, "thermal_conductivity": {"method": "Calculated by the harmonic theory of Allen and Feldman, in r²SCAN+rVV10 without spin, by our plane-wave PAW DFT code. That relaxed the cell's atoms again at its volume, to 0.003 eV/Å, and found its force constants by perturbation theory, at 500 eV and Γ. They were interpolated to 4×4×4 wavevectors, with the long-ranged forces of the Born charges. A mode's diffusivity sums its couplings to the others by the heat flux, and we gave that sum's delta function a Gaussian's standard deviation of 0.98 meV, which is four spacings of the lower half of the modes. The modes have Bose–Einstein statistics, and the structure is frozen at every temperature. Anharmonicity, the long free paths of sound waves, any electrons' heat and a film's interfaces are left out.", "known_error": "It usually reads low, and it failed its check on films. For about 55 bulk oxide glasses at room temperature, it gave a median 0.8 of the measured value, and 0.65 to 1.1 for eight in ten. About a quarter of those were measured as diffusivities, which we multiplied by our own heat capacities. For 19 oxide and nitride films the median was 0.8 too, but that range was 0.5 to 1.6, and it predicted the changes between one laboratory's films no better than assuming none. In–Zn and In–Ga–Zn oxides read 0.45 to 0.75, and no oxide of Hf or Zr could be checked. Other temperatures are nearly unchecked, and the cold values can be much lower still, as Si₃N₄'s was at 100 K.", "cautions": ["Some of these results are doubtful; see the notes after them."], "at_300_k_w_per_m_k": 0.625, "along_x_y_and_z_at_300_k_w_per_m_k": [0.634, 0.666, 0.574], "by_temperature_w_per_m_k": {"100 K": 0.385, "150 K": 0.487, "200 K": 0.55, "250 K": 0.594, "300 K": 0.625, "400 K": 0.664, "500 K": 0.688, "600 K": 0.702}, "notes_on_the_results": {"cautions": ["In this cell, some interpolated modes away from Γ are imaginary, and are left out."]}}, "dielectric_response": {"method": "Perturbation theory in r²SCAN+rVV10 by our DFT code, on a shifted 2×2×2 mesh, with the ions' part from the harmonic modes at Γ. One soft mode can dominate that part in a cell.", "known_error": "These weren't themselves checked against measurements. In 356 oxide cells both constants were a median 2% above those of a method in VASP, whose static constant erred by about 25% against measured oxides. That one was 1.6 to 1.8 times too high for five of nine films with much La or Zr, and only 0.4 to 0.6 of the four highest measured constants, those of Nb₂O₅, SrTa₂O₆, LaLuO₃ and a bismuth borate.", "electronic_dielectric_constant": 3.59, "static_dielectric_constant": 11.1, "mean_born_charges_e": {"Ge": 3.45, "In": 3.74, "O": -1.87, "W": 4.89, "Zn": 2.33}}, "run_times": ["r²SCAN+rVV10 relaxation, perturbation theory with a field and Allen–Feldman sums in our DFT code (102 atoms): 611 s on 16 vCPUs (AMD EPYC)."]}